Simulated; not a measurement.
{"formula": "Zr3Pd3Bi4", "space_group": "I-43d", "property": "spin–orbit splittings at the band edges", "method": {"name": "r²SCAN with spin–orbit coupling", "program": "dft", "known_error": "In our tests on 11 semiconductors with no atom heavier than tellurium, r²SCAN's split-off energies were typically 5% under the measured ones (in Carrier and Wei, arXiv:cond-mat/0403409), while its gaps are usually too narrow, and its spin splittings have had only one test against measurement (Sakano et al., arXiv:1205.3005)."}, "notes": ["The bands, and so the gap, were made self-consistent with spin–orbit coupling, with no atom moved.", "Coordinates of k are in the reciprocal axes of the conventional cell.", "The remaining notes are on the crystal's structure and ground state.", "With spin–orbit coupling a gap in r²SCAN is usually too narrow, so it needn't be nearer the real one than the gap without."], "caution": "The crystal's structure or ground state is in some doubt; see the notes after the results.", "values": {"r²SCAN_gap_without_the_coupling_eV": 0.65, "r²SCAN_gap_with_the_coupling_eV": 0.52, "valence_top_at": "near k = (0.48, 0.02, 0)", "conduction_bottom_at": "near k = (0.03, 0.01, 0.01)", "valence_spin_splitting_meV": 4, "conduction_spin_splitting_meV": 6}, "structure": {"cell": {"a": 9.62}, "sites": [["Zr", "12a", 0.375, 0, 0.25], ["Pd", "12b", 0.875, 0, 0.25], ["Bi", "16c", 0.0921, 0.0921, 0.0921]], "relaxed_in": "r²SCAN", "starting_structure": "a calculated one from the Alexandria database"}, "ground_state": {"method": "r²SCAN", "program": "dft", "energy_above_hull_meV_per_atom": 85, "magnetic_order": "none"}, "notes_on_the_results": {"notes": ["Without the coupling, neither edge is a threefold level that lies clear of the other bands, so no split-off energy is given.", "Spins at the valence edge: the band's two branches lie 4.0 meV apart. The edge is a valley away from the k-points at which time reversal makes them meet, so it has no linear coefficient. Of such points the band comes nearest to the edge at N, 124 meV lower, near which its branches part by 2αk, with α of 0.52 eV Å along [1 1 0], 0.32 along [0 0 1], and next to nothing at right angles to both.", "Spins at the conduction edge: the band's two branches lie 6.3 meV apart. The edge lies 0.022 Å⁻¹ from Γ, where time reversal makes them meet, and 4.4 meV lower than the band there. At Γ the level is fourfold, or nearly, so no one linear coefficient describes it. In the directions that were tried, a step of 0.004 Å⁻¹ parts the two levels nearest the gap as an α of up to 0.14 eV Å would, which doesn't count.", "The remaining notes are on the crystal's structure and ground state.", "The ground state's band edges weren't searched for again with spin–orbit coupling, so its gap with that may be too wide.", "Spin–orbit coupling narrows the gap in r²SCAN little, if at all. In our tests on such compounds of Pb, Bi or Po, that gap was typically 20 to 30% narrower than HSE06's, which may itself be too wide."]}, "run_times": {"this_property": ["r²SCAN+SOC single point with band energies (20 atoms, 32 k-points, with a search for the band edges over many further k-points): 84 s on 16 vCPUs (AMD EPYC)."]}}